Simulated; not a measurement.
{"formula": "Cu2ZrS3", "space_group": "P2_1/m", "property": "effective masses", "method": {"name": "r²SCAN+rVV10 without spin–orbit coupling or phonons, as the bare bands' conductivity masses, averaged over each edge's carriers at 300 K", "program": "The DFT code and BoltzTraP2 26.3.1"}, "notes": ["A carrier's mass is the harmonic mean over directions.", "The distance to the next band is the least at one k-point, among the states within 0.1 eV of the edge.", "Coordinates of k are in the reciprocal axes of the conventional cell.", "The remaining notes are on the crystal's structure and ground state.", "r²SCAN+rVV10 puts Cu's and Ag's filled d levels too high, so such a compound's gap is typically 0.6 to 1.1 eV too narrow, and can close."], "caution": "Some of these results are doubtful; see the notes after them.", "values": {"electron_mass_mₑ": 0.88, "electron_masses_by_direction_mₑ": {"along b": 0.48, "at 16° from c": 0.85, "at 16° from the normal to the bc plane": 7.2}, "electron_mass_within_layers_mₑ": 0.76, "electron_density_of_states_mass_mₑ": 1.7, "effective_density_of_conduction_states_at_300_K_per_cm3": 5.4e+19, "conduction_bottom_at": "zone-boundary point k = (0, 0, 0.5)", "distance_to_the_next_conduction_band_eV": 0.15, "hole_mass_mₑ": 1.2, "hole_masses_by_direction_mₑ": {"along b": 0.43, "at 19° from the normal to the ab plane": 7.8, "at 19° from a": 27}, "hole_mass_within_layers_mₑ": 0.82, "hole_density_of_states_mass_mₑ": 2.8, "effective_density_of_valence_states_at_300_K_per_cm3": 1.1e+20, "valence_top_at": "zone-boundary point k = (0.5, 0, 0)", "distance_to_the_next_valence_band_eV": 0.37}, "structure": {"cell": {"a": 6.589, "b": 3.65, "c": 9.641, "beta": 97.35}, "sites": [["Cu", "2e", 0.0805, 0.25, 0.412], ["Cu", "2e", 0.5915, 0.25, 0.0816], ["Zr", "2e", 0.2506, 0.25, 0.7018], ["S", "2e", 0.58, 0.25, 0.8387], ["S", "2e", 0.7304, 0.25, 0.4971], ["S", "2e", 0.9351, 0.25, 0.1793]], "relaxed_in": "r²SCAN+rVV10", "starting_structure": "a calculated one from the Alexandria database"}, "ground_state": {"method": "r²SCAN+rVV10", "program": "dft", "energy_above_hull_meV_per_atom": 85, "magnetic_order": "none"}, "notes_on_the_results": {"notes": ["HSE06 puts the conduction bottom near k = (0.16, 0, −0.42), so the electrons' masses may differ from these.", "The gap of these bands, 0.69 eV, is well under HSE06's with spin–orbit coupling, 1.35, so their edges may be other states than the real ones, or have other shapes.", "The remaining notes are on the crystal's structure and ground state.", "The crystal lies 85 meV per atom above another structure of this formula, one built by analogy with a form of Cu₂ZrTe₃, in space group C2/m."], "on_the_method": {"known_error": "These bands' gap is far from HSE06's, which our tests don't cover, and a light band's mass can then be off by a factor of two or more."}}, "run_times": {"this_property": ["r²SCAN+rVV10 single point with band energies, 6 runs (12 atoms, 100 k-points): from 9 s (bands at 72 k-points) to 18 s (bands at 320 k-points) on 16 vCPUs (AMD EPYC), summing to 75 s.", "r²SCAN+rVV10 single point with band energies (12 atoms, 100 k-points, bands at 1 k-point): 12 s on 4 vCPUs (AMD EPYC).", "BoltzTraP2, band interpolation and Boltzmann transport (12 atoms, 4 bands, 549 irreducible k-points): 20 s on 4 vCPUs (AMD EPYC).", "Together these used 22 vCPU-minutes."]}}